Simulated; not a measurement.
{"material": "amorphous SiO₂/largely crystalline HfO₂ with an oxide layer of 75% Ca and 25% Sr", "family": "dipole layers between amorphous silica and largely crystalline hafnia", "design": {"dopant": "Sr", "codopant": "Ca", "share": 75}, "added_cations_1e14_per_cm2": {"Ca": 5.44, "Sr": 1.81}, "method": "Learned potentials made this structure. NEP89 quenched the two films, and PET-MAD relaxed them, and then, with every mass set to 25 u, melted the middle of the stack at 5000 K, held it at 3200 K for 4.5 ps, cooled it to 1400 K in 9 ps and then to 100 K, and relaxed it. r²SCAN at 500 eV (PAW, Γ point, dipole correction) then relaxed it for up to 12 steps, towards 0.12 eV/Å. Atoms tagged 0 stayed where the potentials put them, and those tagged 2 moved as one body. The undoped stacks' and crystalline oxides' values were calculated beforehand in the DFT code, with the same PAW files. A threshold shift is the vacuum step of a blank, which is the same stack with a layer of HfO₂, less this stack's.", "check_against_measurements": "This method missed its check: for six elements, differences between mean shifts were 0.32 V off, where 0.25 was allowed and predicting no change gives 0.44. That supports a large change's direction, and not its size. The other quantities are unchecked. No measured shift was compared for Ca. Measured with Sr alone, in other stacks: the most negative of five caps of unknown dose (Kirsch et al., Applied Physics Letters, 2008), whose shifts were 0.25 to 0.6 V in size (Sivasubramani et al., VLSI Symposium 2007).", "limits": "There is no silicon channel, gate metal or fixed charge, and the layer was put at the interface by hand. The potentials have no explicit long-range electrostatics. PET-MAD's energies favour large dipoles more than r²SCAN's do, so it probably exaggerates differences between layers. The slab's free faces can set its gap. The melt's height is fixed by an assumed volume for each oxide, which the added thickness mostly repeats.", "note": "This is one small glass. Its step scatters from glass to glass by 0.6 to 1.2 V, depending on the layer, so only the mean of many is a prediction. A state's shares are as the DFT code divides it among the atoms, and another division would give other shares.", "zero_of_the_shifts": "The blank only adds HfO₂ to HfO₂, which should shift nothing, yet its vacuum step lies 0.26 ± 0.05 V from that of the stack with no layer, for an unknown cause. So the zero of these shifts is unsure by about that much, and those from the blank were mostly more negative than the measured ones.", "threshold_shift_of_all_cells_V": {"mean": -0.994, "standard_error": 0.088, "cells": 128, "mean_from_the_stack_with_no_layer": -0.729}, "r2SCAN": {"vacuum_step_hafnia_less_silica_eV": 1.169, "slab_gap_eV": 3.041, "highest_filled_state_shares": {"O": 0.93, "Si": 0.0, "Hf": 0.05, "Ca": 0.02, "Sr": 0.0}, "lowest_empty_state_shares": {"O": 0.67, "Si": 0.26, "Hf": 0.0, "Ca": 0.06, "Sr": 0.01}, "threshold_shift_V": -2.846, "largest_force_left_eV_per_angstrom": 0.588, "dopants": {"Ca": {"effective_coordination_number": 5.07, "oxygen_bond_angstrom": 2.344, "share_of_its_oxygens_on_Si": 0.48, "share_of_its_oxygens_on_Hf": 0.55}, "Sr": {"effective_coordination_number": 4.82, "oxygen_bond_angstrom": 2.504, "share_of_its_oxygens_on_Si": 0.8, "share_of_its_oxygens_on_Hf": 0.3}}, "Si_O_Si_bridges": 43, "oxygens_on_one_Si": 10, "O_O_bonds": 0}, "structure_from_the_learned_potentials": {"cell_angstrom": [10.5, 10.5, 29.0], "elements": "O O O O Si O O Si Si Si O O Si O O O O Si Si O O O O O Si Si O Si O O O O O Si Si Si O Si Si Si Si O O O O O O Si O O O O O O O O O O Si Si Si O O Si O O Si O O O Si O O O Hf O O Hf O O O Hf O O Hf O Hf Hf O O O O Hf Hf Hf O O O Hf Hf O O O O O O O Hf Hf Hf Hf O O Hf Hf O O O O Hf O O Hf Hf O Hf O Hf O O O Hf O O O O O O Hf O O O O O O Ca Ca O Ca O Sr O Ca O O Ca Ca O Sr O", "tags": "0100101111100111011011101001101010000000011100100110101000010000011011102121121212222122211211122112222222111111122211111211211212121212222212111111111111111111", "positions_angstrom": [[6.782, 2.084, 7.655], [9.536, 8.269, 11.034], [2.41, 1.189, 8.452], [6.141, 0.869, 5.415], [1.468, 5.931, 12.042], [6.708, 7.78, 6.683], [4.844, 7.721, 12.091], [0.224, 0.98, 11.582], [9.979, 5.088, 9.936], [6.325, 8.42, 12.11], [2.362, 2.899, 13.962], [4.824, 8.987, 5.536], [7.979, 6.825, 7.101], [5.54, 2.032, 12.302], [4.757, 6.108, 10.024], [0.897, 5.671, 10.534], [10.348, 5.186, 8.337], [2.606, 0.378, 9.893], [8.428, 7.514, 10.095], [9.706, 1.882, 8.057], [1.59, 1.359, 10.736], [7.101, 8.106, 13.439], [8.658, 5.906, 10.404], [5.014, 4.557, 7.852], [5.423, 0.799, 11.331], [10.426, 5.354, 6.721], [1.465, 5.712, 6.269], [0.84, 3.263, 13.627], [2.137, 9.39, 9.498], [2.702, 5.34, 8.547], [9.858, 3.581, 10.355], [10.083, 3.88, 6.165], [8.9, 1.513, 15.777], [9.359, 0.531, 8.892], [7.016, 2.098, 6.042], [4.957, 0.007, 6.143], [5.346, 5.989, 5.593], [6.513, 0.741, 8.512], [1.21, 9.049, 8.175], [5.143, 7.518, 6.203], [9.977, 2.309, 6.511], [6.997, 7.975, 10.656], [0.532, 10.034, 12.175], [0.798, 4.742, 12.908], [9.336, 6.486, 6.226], [7.905, 10.429, 8.53], [3.965, 0.392, 10.702], [2.366, 6.455, 7.42], [0.948, 1.643, 6.176], [6.103, 10.028, 12.027], [6.256, 1.242, 9.999], [7.331, 5.355, 7.291], [9.794, 8.584, 13.916], [8.602, 1.874, 5.702], [3.696, 3.644, 10.083], [1.222, 7.476, 7.965], [6.362, 3.542, 5.642], [3.753, 7.246, 7.066], [2.174, 0.802, 6.856], [4.647, 6.183, 11.667], [5.979, 4.816, 6.572], [10.334, 9.829, 8.45], [5.356, 10.391, 7.741], [4.13, 4.898, 9.168], [1.809, 9.721, 6.828], [3.089, 5.732, 12.079], [8.947, 3.087, 15.382], [3.577, 0.885, 6.035], [9.504, 0.87, 10.484], [5.614, 5.096, 12.334], [10.411, 8.542, 12.453], [8.545, 7.534, 8.421], [7.516, 5.544, 21.758], [0.538, 7.058, 17.911], [2.264, 6.663, 22.055], [2.202, 9.462, 19.834], [2.074, 4.303, 19.782], [9.266, 1.411, 22.056], [9.065, 9.383, 19.153], [7.513, 8.07, 21.566], [5.608, 6.352, 16.013], [4.014, 4.079, 23.155], [4.005, 2.823, 21.572], [5.764, 8.036, 23.518], [2.263, 1.414, 22.056], [3.798, 9.647, 17.892], [5.766, 6.662, 22.05], [4.013, 9.328, 23.153], [2.266, 5.229, 23.585], [0.667, 1.748, 17.742], [2.246, 6.993, 19.963], [0.511, 8.069, 21.569], [7.555, 8.014, 19.448], [0.138, 8.178, 15.951], [2.235, 0.4, 18.392], [5.767, 5.227, 23.579], [0.512, 2.82, 21.574], [5.964, 9.309, 19.108], [5.531, 0.386, 17.828], [5.765, 1.412, 22.055], [9.265, 2.784, 23.527], [2.262, 8.036, 23.524], [5.764, 10.476, 23.582], [2.265, 10.478, 23.583], [4.013, 0.297, 21.763], [7.514, 2.82, 21.571], [6.211, 4.049, 18.68], [9.384, 5.567, 17.739], [7.51, 2.707, 19.411], [0.467, 3.073, 19.406], [4.001, 8.349, 19.486], [9.159, 4.102, 19.254], [8.143, 3.545, 14.044], [0.514, 9.325, 23.154], [7.515, 9.324, 23.152], [9.265, 10.474, 23.583], [5.799, 1.613, 19.914], [9.601, 6.482, 15.902], [5.676, 6.866, 19.87], [9.391, 0.466, 17.653], [9.345, 6.923, 19.924], [7.515, 0.295, 21.765], [2.198, 5.688, 18.391], [5.516, 5.769, 17.852], [9.263, 8.033, 23.521], [0.415, 8.384, 19.457], [2.126, 1.658, 19.93], [7.516, 4.078, 23.152], [7.474, 1.231, 17.98], [9.263, 5.227, 23.581], [5.855, 10.077, 16.099], [0.515, 4.076, 23.158], [1.994, 8.141, 15.484], [5.763, 2.787, 23.523], [3.769, 1.618, 17.59], [0.515, 0.293, 21.764], [0.516, 5.542, 21.765], [2.263, 2.787, 23.528], [9.266, 6.661, 22.052], [4.006, 8.072, 21.569], [9.375, 1.614, 19.833], [4.013, 5.546, 21.764], [7.552, 6.61, 17.984], [0.72, 4.463, 17.648], [0.699, 9.677, 17.734], [4.083, 3.116, 19.372], [3.94, 3.472, 12.47], [3.685, 4.588, 17.552], [4.179, 8.26, 15.96], [1.099, 7.428, 12.43], [7.526, 5.997, 14.717], [9.051, 9.459, 16.405], [1.543, 3.334, 9.405], [0.048, 2.148, 12.669], [3.851, 7.056, 17.974], [7.702, 10.025, 14.791], [2.222, 3.085, 16.377], [0.085, 3.348, 15.044], [7.592, 3.443, 11.796], [8.514, 4.117, 16.564]]}, "structure_after_r2SCAN": {"cell_angstrom": [10.5, 10.5, 29.0], "elements": "O O O O Si O O Si Si Si O O Si O O O O Si Si O O O O O Si Si O Si O O O O O Si Si Si O Si Si Si Si O O O O O O Si O O O O O O O O O O Si Si Si O O Si O O Si O O O Si O O O Hf O O Hf O O O Hf O O Hf O Hf Hf O O O O Hf Hf Hf O O O Hf Hf O O O O O O O Hf Hf Hf Hf O O Hf Hf O O O O Hf O O Hf Hf O Hf O Hf O O O Hf O O O O O O Hf O O O O O O Ca Ca O Ca O Sr O Ca O O Ca Ca O Sr O", "tags": "0100101111100111011011101001101010000000011100100110101000010000011011102121121212222122211211122112222222111111122211111211211212121212222212111111111111111111", "positions_angstrom": [[6.782, 2.084, 7.655], [9.516, 8.332, 10.893], [2.41, 1.189, 8.452], [6.141, 0.869, 5.415], [1.41, 5.948, 12.04], [6.708, 7.78, 6.683], [4.646, 7.775, 11.932], [0.155, 0.954, 11.575], [9.908, 5.056, 9.921], [6.164, 8.414, 12.004], [2.175, 3.0, 13.957], [4.824, 8.987, 5.536], [7.979, 6.825, 7.101], [5.4, 2.1, 12.329], [4.738, 6.112, 10.009], [0.855, 5.542, 10.544], [10.348, 5.186, 8.337], [2.589, 0.34, 9.877], [8.371, 7.532, 10.078], [9.706, 1.882, 8.057], [1.527, 1.24, 10.704], [6.87, 7.965, 13.337], [8.616, 5.93, 10.39], [5.014, 4.557, 7.852], [5.347, 0.871, 11.361], [10.426, 5.354, 6.721], [1.465, 5.712, 6.269], [0.67, 3.333, 13.549], [2.17, 9.343, 9.469], [2.702, 5.34, 8.547], [9.686, 3.558, 10.278], [10.083, 3.88, 6.165], [8.48, 1.263, 15.405], [9.359, 0.531, 8.892], [7.016, 2.098, 6.042], [4.957, 0.007, 6.143], [5.346, 5.989, 5.593], [6.513, 0.741, 8.512], [1.21, 9.049, 8.175], [5.143, 7.518, 6.203], [9.977, 2.309, 6.511], [6.922, 8.022, 10.57], [0.392, 10.052, 12.289], [0.656, 4.878, 12.977], [9.336, 6.486, 6.226], [7.905, 10.429, 8.53], [3.967, 0.4, 10.625], [2.366, 6.455, 7.42], [0.948, 1.643, 6.176], [6.015, 10.053, 12.048], [6.239, 1.247, 10.011], [7.331, 5.355, 7.291], [9.582, 8.261, 13.689], [8.602, 1.874, 5.702], [3.73, 3.596, 10.002], [1.222, 7.476, 7.965], [6.362, 3.542, 5.642], [3.753, 7.246, 7.066], [2.174, 0.802, 6.856], [4.538, 6.182, 11.647], [5.979, 4.816, 6.572], [10.334, 9.829, 8.45], [5.356, 10.391, 7.741], [4.13, 4.898, 9.168], [1.809, 9.721, 6.828], [3.023, 5.671, 12.09], [8.579, 2.854, 15.099], [3.577, 0.885, 6.035], [9.452, 0.835, 10.472], [5.594, 5.207, 12.332], [10.344, 8.514, 12.339], [8.545, 7.534, 8.421], [6.954, 5.069, 21.387], [0.088, 6.666, 17.621], [1.702, 6.188, 21.684], [1.645, 9.004, 19.466], [1.55, 3.856, 19.426], [8.704, 0.937, 21.685], [8.507, 8.928, 18.797], [6.952, 7.596, 21.195], [4.988, 5.484, 15.429], [3.452, 3.605, 22.784], [3.444, 2.348, 21.2], [5.203, 7.561, 23.146], [1.702, 0.94, 21.685], [3.27, 9.207, 17.561], [5.205, 6.187, 21.678], [3.452, 8.854, 22.782], [1.705, 4.754, 23.213], [0.136, 1.331, 17.418], [1.783, 6.531, 19.599], [-0.05, 7.595, 21.197], [6.961, 7.549, 19.076], [-0.337, 7.88, 15.691], [1.688, -0.051, 18.073], [5.206, 4.753, 23.207], [-0.049, 2.346, 21.202], [5.437, 8.86, 18.725], [4.978, -0.017, 17.526], [5.204, 0.938, 21.683], [8.704, 2.31, 23.155], [1.7, 7.562, 23.153], [5.203, 10.002, 23.21], [1.704, 10.004, 23.211], [3.452, -0.177, 21.391], [6.952, 2.345, 21.199], [5.66, 3.605, 18.327], [8.87, 5.225, 17.512], [6.968, 2.264, 19.054], [-0.083, 2.653, 19.08], [3.479, 7.865, 19.128], [8.593, 3.665, 18.949], [7.842, 3.397, 13.745], [-0.047, 8.85, 22.782], [6.954, 8.85, 22.78], [8.704, 10.0, 23.212], [5.247, 1.147, 19.506], [9.152, 6.182, 15.677], [5.137, 6.416, 19.509], [8.854, 0.094, 17.334], [8.768, 6.433, 19.47], [6.954, -0.18, 21.393], [1.683, 5.258, 18.048], [4.987, 5.265, 17.399], [8.702, 7.559, 23.15], [-0.144, 7.978, 19.131], [1.573, 1.216, 19.577], [6.955, 3.604, 22.78], [6.923, 0.835, 17.556], [8.702, 4.753, 23.209], [5.278, 9.752, 15.736], [-0.046, 3.602, 22.786], [1.518, 7.839, 15.195], [5.202, 2.313, 23.151], [3.222, 1.18, 17.273], [-0.046, -0.181, 21.392], [-0.045, 5.068, 21.393], [1.702, 2.312, 23.157], [8.705, 6.186, 21.68], [3.444, 7.598, 21.197], [8.81, 1.156, 19.428], [3.452, 5.071, 21.392], [6.914, 6.238, 17.503], [0.151, 4.078, 17.38], [0.14, 9.269, 17.386], [3.535, 2.684, 19.053], [4.278, 3.76, 13.532], [3.146, 4.122, 17.199], [3.639, 7.968, 15.62], [1.141, 7.522, 12.17], [7.186, 5.83, 14.492], [8.5, 9.146, 16.056], [1.607, 3.32, 9.606], [0.016, 2.26, 12.479], [3.395, 6.613, 17.539], [7.178, 9.948, 14.544], [1.708, 2.636, 16.205], [-0.269, 3.168, 14.846], [7.38, 3.432, 11.505], [8.026, 3.806, 16.293]]}, "run_times": ["melt and quench of 2 cells with the learned potential PET-MAD, 64 runs (160 atoms): 1,913 to 5,039 s each on 4 vCPUs (AMD EPYC, Intel Xeon).", "r²SCAN relaxation, 128 runs (160 atoms): 140 to 830 s each on 16 vCPUs (AMD EPYC, Intel Xeon).", "HSE06 single point, 4 runs (160 atoms): 437 to 638 s each on 16 vCPUs (AMD EPYC)."]}